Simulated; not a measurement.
{"material": "amorphous Ge₂₆S₇₄", "nominal_atomic_percent": {"Ge": 26.0, "S": 74.0}, "how_its_cells_were_made": "A learned potential (a NEP) cooled 6 melts of about 100 atoms (starting temperature 1200 K) at 0.7 K/ps, under 0.3 GPa, and another, PET-MAD, annealed them. VASP, in r²SCAN+rVV10 without spin, then relaxed each glass's atoms and volume at 0 K. The melts were cooled under a load, which was chosen to bring six trial glasses near their measured densities. So fast a quench leaves more disorder than a real glass has, and the composition may really crystallise or unmix.", "cell": "Number 2 of 6. One cell's values scatter about the glass's.", "atoms_in_the_cell": {"Ge": 26, "S": 74}, "structure": {"method": "A learned potential's quench, last relaxed in r²SCAN+rVV10 by our DFT code.", "cubic_cell_side_angstrom": 14.314, "positions_angstrom": {"Ge": [[2.19, 6.8, 13.71], [11.26, 0.77, 8.99], [13.99, 8.53, 11.83], [13.39, 2.64, 10.8], [1.95, 10.01, 13.8], [1.58, 12.16, 5.65], [7.44, 4.94, 4.85], [5.89, 7.5, 6.24], [4.5, 3.29, 3.9], [6.88, 3.15, 10.74], [8.65, 2.1, 3.3], [11.94, 2.49, 3.12], [10.96, 9.71, 13.15], [4.55, 0.82, 9.59], [10.23, 3.82, 10.47], [6.99, 5.21, 13.34], [4.17, 10.2, 5.37], [0.9, 3.08, 3.46], [10.1, 12.07, 8.17], [4.33, 4.01, 0.68], [13.3, 12.8, 7.46], [9.5, 10.36, 5.35], [8.01, 5.16, 8.2], [8.56, 7.42, 0.1], [10.31, 9.48, 2.24], [1.79, 3.34, 9.99]], "S": [[6.35, 7.07, 0.06], [9.45, 9.08, 7.2], [3.46, 5.05, 13.22], [6.33, 3.31, 0.02], [3.82, 8.43, 4.05], [12.16, 11.42, 8.76], [12.19, 13.14, 0.8], [12.51, 4.66, 2.89], [8.78, 9.29, 13.23], [9.19, 5.48, 13.51], [14.11, 4.87, 4.19], [8.74, 10.37, 8.65], [13.7, 11.93, 5.44], [2.18, 7.28, 1.57], [0.93, 13.12, 8.51], [1.32, 3.33, 1.25], [3.03, 2.2, 0.98], [13.77, 1.37, 3.71], [1.9, 13.98, 6.89], [14.18, 3.42, 8.87], [3.78, 13.1, 10.21], [8.1, 4.22, 2.88], [10.94, 2.44, 1.08], [3.07, 2.14, 8.61], [10.62, 12.95, 13.86], [6.99, 0.92, 4.21], [2.57, 2.62, 4.84], [6.24, 5.22, 11.26], [11.76, 8.3, 11.63], [0.15, 7.04, 8.82], [7.77, 10.46, 3.9], [5.53, 12.09, 9.72], [8.85, 11.18, 2.28], [10.41, 1.88, 4.62], [0.96, 14.11, 0.61], [4.37, 5.11, 2.61], [12.01, 4.11, 11.79], [4.47, 12.08, 4.2], [6.41, 6.74, 8.27], [1.99, 13.36, 13.22], [9.42, 13.86, 9.28], [3.22, 8.53, 12.75], [12.5, 0.59, 10.82], [11.13, 11.76, 12.24], [2.7, 5.4, 10.2], [12.0, 9.69, 0.81], [2.0, 6.23, 8.46], [8.82, 2.59, 11.71], [0.12, 6.63, 12.92], [5.65, 3.88, 5.71], [5.44, 1.62, 11.46], [9.49, 5.8, 9.75], [9.44, 7.45, 2.11], [12.3, 0.42, 7.07], [2.49, 12.29, 3.61], [11.22, 9.44, 4.27], [7.09, 3.14, 8.56], [0.12, 10.56, 12.65], [6.03, 0.36, 7.94], [5.99, 9.72, 6.56], [5.44, 1.43, 2.96], [0.53, 8.82, 9.78], [2.46, 10.43, 6.75], [5.67, 12.63, 7.76], [9.11, 4.83, 6.31], [7.14, 7.1, 4.47], [1.16, 9.07, 1.38], [3.75, 7.11, 5.63], [13.45, 0.38, 0.08], [1.01, 2.5, 11.92], [9.28, 1.25, 1.34], [10.78, 2.89, 8.54], [3.17, 11.9, 14.0], [9.92, 12.45, 5.99]]}}, "density": {"method": "The volume that VASP's r²SCAN+rVV10 gave after the learned potential's quench.", "known_error": "It was about 4% under the measured density in 32 chalcogenide glasses and films.", "g_per_cm3": 2.41}, "thermal_conductivity": {"method": "Calculated by the harmonic theory of Allen and Feldman, in r²SCAN+rVV10 without spin, by our plane-wave PAW DFT code. That relaxed the cell's atoms again at its volume, to 0.003 eV/Å, and found its force constants by perturbation theory, at 300 eV and Γ. They were interpolated to 4×4×4 wavevectors, with the long-ranged forces of the Born charges. A mode's diffusivity sums its couplings to the others by the heat flux, and we gave that sum's delta function a Gaussian's standard deviation of 0.63 meV, which is four spacings of the lower half of the modes. The modes have Bose–Einstein statistics, and the structure is frozen at every temperature. Anharmonicity, the long free paths of sound waves, any electrons' heat and a film's interfaces are left out.", "known_error": "It usually reads low, and it failed its check on changes. For about 35 chalcogenide glasses and films at room temperature, it gave a median of about 0.75 of the measured value, and 0.6 to 1.15 for eight in ten. Most bulk selenides read about 0.7, as did Ge₂Sb₂Te₅, the best-measured film, while one laboratory's films and two Te-rich glasses mostly read high. It followed the changes among bulk Ge–Ga–Se glasses, but among like tellurides it did worse than assuming none. Other temperatures are unchecked, and many such glasses soften or crystallise below 600 K.", "at_300_k_w_per_m_k": 0.18, "along_x_y_and_z_at_300_k_w_per_m_k": [0.257, 0.158, 0.127], "by_temperature_w_per_m_k": {"100 K": 0.143, "150 K": 0.161, "200 K": 0.171, "250 K": 0.177, "300 K": 0.18, "400 K": 0.184, "500 K": 0.186, "600 K": 0.188}}, "dielectric_response": {"method": "Perturbation theory in r²SCAN+rVV10 by our DFT code, on one shifted k-point, with the ions' part from the harmonic modes at Γ. One soft mode can dominate that part in a cell.", "known_error": "These weren't checked against measurements, and defect levels in a quenched cell's gap can inflate them. In 99 chalcogenide cells the electronic constant was a median 6% above that of a method in VASP, and the static one 9%.", "electronic_dielectric_constant": 4.08, "static_dielectric_constant": 5.25, "mean_born_charges_e": {"Ge": 2.41, "S": -0.85}}, "run_times": ["r²SCAN+rVV10 relaxation, perturbation theory with a field and Allen–Feldman sums in our DFT code (100 atoms): 625 s on 16 vCPUs (AMD EPYC)."]}